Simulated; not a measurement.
{"material": "amorphous Tb₀.₆Hf₀.₄O₁.₇ on GaN", "family": "amorphous insulators on GaN and silicon carbide", "design": {"channel": "GaN", "host": "Tb", "guest": "Hf", "share": 0.4, "nitrogen": 0}, "what": "band alignment of amorphous Tb₀.₆Hf₀.₄O₁.₇ on GaN(0001)", "method": "The line-up is the mean of 10 stacks in r²SCAN, and the insulator's edges are the median of 6 vibrating cells in dielectric-dependent PBE0. All were quenched with the learned potential PET-MAD. The channel's edges are HSE06's, with spin–orbit coupling. The code is our DFT code, but for the channel's lattice and spin–orbit shift and the permittivity, which are VASP's. The interfaces are abrupt, with no interlayer. A stack has a gap if r²SCAN gives it over 0.3 eV at its one k-point. The others are averaged in, and the barriers are unsound if they are the majority. The optical permittivity is from r²SCAN in VASP.", "check_against_measurements": {"summary": "Barriers for holes were compared with 18 photoemission values from three groups, mostly of simple oxides on GaN. A change of insulator within one group's values was 0.63 eV off, against 1.03 eV for predicting no change, but among the metal oxides alone it was hardly better than predicting no change. Barriers for electrons failed the same check (1.6 eV off, no better than no change), and oxynitrides, the interface's own dipole and the other properties are unchecked.", "properties": {"barrier for holes": {"bar": "missed, with an error in a change of 0.63 eV, where 0.5 was allowed and predicting no change gives 1.03", "least_change_taken_as_resolved": "0.65 eV"}}, "failed": {"barrier for electrons": "an error in a change of 1.63 eV, against a bar of 0.50 and 1.60 for predicting no change"}}, "known_limit": "Against 12 measured cases on GaN and SiC, ten of this method's conduction edges were within about 0.8 eV, as often high as low. MgO's was about 3 eV too low, and that of an oxide of Al and Ti 1.5 eV too high. So a change in the barrier for electrons between insulators was no better than predicting none. Where our DFT code holds a lanthanide's 4f shell in the core, it uses pslibrary's PAW files with an added f projector. That projector was set by agreement with VASP, so a repeat in VASP isn't wholly independent.", "caveats": ["The learned potential treated Tb as Y. DFT has Tb with its 4f shell in the core, so the edges leave out any 4f levels.", "By our own rule, a cell is partly crystallised if its cations' strongest Bragg peak is over half a perfect crystal's. Glassy ones have 0.15 to 0.4 of it, and some lie between.", "The hybrid's gaps of these glasses can miss those of real films by about 2 eV either way. Silica's is 9.9 eV against a measured 8.9 (Afanas'ev and Stesmans, 2000), and MgO's barriers on GaN are 2.3 eV for holes and 0.1 for electrons, against a measured 1.2 and 2.8 (Supardan and colleagues, 2019)."], "percent_of_stacks_with_a_gap": 100.0, "channel_gap_ev": 3.154, "values": {"electron_barrier_ev": 1.519, "hole_barrier_ev": 1.23, "insulator_gap_ev": 5.902, "density_g_cm3": 8.409, "optical_permittivity": 3.941}, "standard_errors_of_sampling": {"electron_barrier_ev": 0.134, "hole_barrier_ev": 0.126, "insulator_gap_ev": 0.055, "density_g_cm3": 0.084, "optical_permittivity": 0.041}, "partly_crystallised_but_counted_with_the_rest": {"stacks": "3 of 10", "cells_of_the_glass": "0 of 6"}, "definitions": "The barrier for holes is the channel's valence edge less the insulator's, and that for electrons is the insulator's conduction edge less the channel's. By our own rule, the glass's valence edge passes over one filled level for every 20 anions, which in oxides usually puts it 0.2 to 0.7 eV under the highest, and with nitrogen can put it further. Its conduction edge passes over up to as many empty levels that are spread over fewer than ten atoms.", "run_times": ["r²SCAN and HSE06 on the channel's crystal in our DFT code (4 atoms): 11 s on 16 vCPUs (Intel Xeon).", "melt, quench and vibrations of the glass with PET-MAD, 6 runs (100 atoms): 2,439 to 3,209 s each on 4 vCPUs (AMD EPYC).", "r²SCAN relaxation of the glass in our DFT code, 6 runs (100 atoms): 208 to 530 s each on 16 vCPUs (AMD EPYC, Intel Xeon).", "levels of the glass in our DFT code, once with HSE06 and twice with dielectric-dependent PBE0, 6 runs (100 atoms): 342 to 630 s each on 16 vCPUs (AMD EPYC).", "melt and quench of the insulator on the channel with PET-MAD, 10 runs (285 atoms): 802 to 1,976 s each on 16 vCPUs (AMD EPYC, Intel Xeon).", "r²SCAN relaxation of the stack in our DFT code, 10 runs (375 atoms): 409 to 925 s each on 16 vCPUs (AMD EPYC, Intel Xeon)."]}